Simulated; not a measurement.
{"formula": "Tl3PS4", "space_group": "Pnma", "property": "relaxed structure and ground state", "method": {"name": "revPBE+D3", "program": "dft", "in_general": "The crystal is relaxed with density functional theory in a plane-wave PAW code, using revPBE+D3, with spin. That is revPBE, a GGA functional, with the D3(BJ) correction for dispersion forces. DFT starts from a learned potential's guess (PET-MAD or PET-OMat) where that lies near the starting structure, and from the starting structure too where the guess goes far. A few collinear magnetic orders are tried wherever a moment survives, and the relaxation keeps the starting symmetry unless such an order lowers it. All this is at 0 K, for perfectly ordered crystals, without zero-point energy, spin–orbit coupling or a Hubbard U.", "caveats": ["Spin–orbit coupling, which is left out, may narrow this gap. In our tests on 202 insulators with thallium, pooled over methods from PBE and r²SCAN to hybrids and G₀W₀, it took 0.15 eV off the gap in the median, and up to 1.0."]}, "caution": "Some of these results are doubtful; see the notes after them.", "values": {"volume_Å3_per_atom": 32.76, "density_g_per_cm3": 4.89, "formation_energy_eV_per_atom": -0.522, "band_gap_eV": 2.23, "least_direct_gap_eV": 2.23, "magnetic_order": "none"}, "structure": {"cell": {"a": 9.316, "b": 11.687, "c": 9.63}, "sites": [["Tl", "4c", 0.1489, 0.25, 0.0913], ["Tl", "8d", 0.0498, 0.5469, 0.3], ["P", "4c", 0.2333, 0.25, 0.5154], ["S", "4c", 0.0331, 0.25, 0.4237], ["S", "4c", 0.2053, 0.25, 0.7299], ["S", "8d", 0.1575, 0.6035, 0.9612]], "relaxed_in": "revPBE+D3", "starting_structure": "a measured one from the Crystallography Open Database", "before_relaxation": {"space_group": "Pnma", "cell": {"a": 8.733, "b": 10.849, "c": 8.959}, "sites": [["Tl", "4c", 0.1219, 0.25, 0.1115], ["Tl", "8d", 0.0551, 0.5488, 0.3029], ["P", "4c", 0.224, 0.25, 0.527], ["S", "4c", 0.011, 0.25, 0.438], ["S", "4c", 0.202, 0.25, 0.755], ["S", "8d", 0.16, 0.5964, 0.965]]}}, "measured": ["Measured at an unlisted temperature: a = 8.733 Å, b = 10.849 Å and c = 8.959 Å (Bulletin de la Societe Chimique de France, page 429, 1981; COD 1530880). The relaxed volume is 23.5% larger. In the measured cell, the relaxed fractional coordinates put every atom within 0.30 Å of its measured place."], "notes_on_the_results": {"notes": ["Relaxed Tl₃PS₄: space group Pnma, 32 atoms in the primitive cell, 32.76 Å³ per atom, 4.89 g/cm³", "Neighbours: Tl1 has 5 S at 3.37 to 3.58 Å. Tl2 has 7 S at 3.36 to 3.67 Å [1 more S at 4.37 Å]. P has 4 S (3 at 2.06 and 1 at 2.08 Å). S1 has 1 P at 2.06 Å and 6 Tl at 3.38 to 3.67 Å. S2 has 1 P at 2.08 Å and 5 Tl (2 at 3.36, 2 at 3.37 and 1 at 3.52 Å). S3 has 1 P at 2.06 Å and 4 Tl at 3.37 to 3.63 Å. The shortest Tl–P distance is 3.97 Å.", "Formation energy: −0.522 eV per atom, from hcp Tl (space group P6_3/mmc), black P (space group Cmce; measured enthalpies usually start from red P or else from white P, which lies higher) and orthorhombic S₈ (space group Fddd).", "D3's coefficients for Tl aren't steady in this crystal. As its lengths go from 85% to 102%, their change moves D3's energy by 261 meV per atom, by the program s-dftd3. In our tests of HSE06+D3, crystals in which it moved by over 8 meV per atom typically came out 2% larger in volume than in r²SCAN+rVV10, and others 3% smaller. So this cell and its energy may be false.", "Magnetism: no moments survive from a start with parallel spins.", "Band gap (revPBE+D3): 2.23 eV, direct, at Γ. Spin–orbit coupling, which is left out, may narrow this gap. In our tests on 202 insulators with thallium, pooled over methods from PBE and r²SCAN to hybrids and G₀W₀, it took 0.15 eV off the gap in the median, and up to 1.0."], "on_the_method": {"caveats": ["D3's coefficients for Tl aren't steady in this crystal. As its lengths go from 85% to 102%, their change moves D3's energy by 261 meV per atom, by the program s-dftd3. In our tests of HSE06+D3, crystals in which it moved by over 8 meV per atom typically came out 2% larger in volume than in r²SCAN+rVV10, and others 3% smaller. So this cell and its energy may be false.", "D3's coefficients change steeply with this crystal's size, which may have given it a false cell, energy, modulus or magnetic order."]}}, "run_times": {"this_calculation": ["The learned potential PET-MAD, first guess at the structure, which DFT may not use (32 atoms): 10 s on 4 vCPUs (Intel Xeon).", "revPBE+D3 single point (32 atoms, 3×3×3 k-mesh, spin-polarised): 17 s on 16 vCPUs (AMD EPYC).", "revPBE+D3 relaxation, 3 runs (32 atoms): from 9 s (12 k-points, 2 steps) to 30 s (36 k-points, 2 steps) on 16 vCPUs, summing to 69 s.", "revPBE+D3 single point with band energies (32 atoms, 12 k-points, bands at 46 k-points): 15 s on 16 vCPUs (AMD EPYC).", "revPBE+D3 single point with band energies (32 atoms, 12 k-points, bands at 4 k-points): 18 s on 4 vCPUs (AMD EPYC).", "s-dftd3, D3 dispersion energies at several volumes (32 atoms): 1 s on 4 vCPUs (Intel Xeon).", "Together these used 29 vCPU-minutes."]}}